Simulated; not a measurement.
{"formula": "RbTiSn2Cl8", "space_group": "P-1", "property": "refractive index and optical absorption", "method": {"name": "r²SCAN+U+rVV10 by independent particles, moved to HSE06's gap, without excitons, local fields, phonons or spin–orbit coupling", "program": "dft", "known_error": "We have no test on magnets, and in our tests on 54 other crystals with direct gaps over 1.2 eV, it missed the refractive index measured below the gap by 3% on average."}, "notes": ["In a magnet one shift for all transitions is crude, and those within an ion's own shell, which colour many such crystals, are missing.", "The onsets share the error of HSE06's gap. In our tests on 44 magnetic insulators of 3d metals, HSE06 missed the measured gap, mostly an edge of absorption, by 0.7 eV on average, and was usually too wide.", "Coordinates of k are in the reciprocal axes of the conventional cell.", "The remaining notes are on the crystal's structure and ground state.", "In our tests on five chlorides and bromides, the gap in r²SCAN with a U was up to 1.5 eV too narrow.", "r²SCAN+U+rVV10 can choose the wrong magnetic order, or give one to a crystal that really has none.", "A U can give moments to a compound with one d electron that really has none, as it does the metal SrVO₃, and VO₂, whose ions really pair."], "caution": "The crystal's structure or ground state is in some doubt; see the notes after the results.", "values": {"refractive_index_at_long_wavelengths": 1.95, "electronic_permittivity": 3.8, "refractive_index_at_589_nm": 2.01, "refractive_index_at_589_nm_by_polarisation": {"at 41° from b": 1.95, "at 32° from c": 2.02, "at 44° from a": 2.07}, "birefringence_at_long_wavelengths": 0.094, "birefringence_at_589_nm": 0.113, "abbe_number": 20, "onset_of_direct_absorption_at_1_per_μm_eV": 3.73, "onset_above_band_gap_eV": 0.98, "onset_of_direct_absorption_at_10_per_μm_eV": 4.46, "direct_absorption_at_589_nm_per_μm": 0, "efficiency_of_an_ideal_solar_cell_0.5_μm_thick_by_direct_absorption_percent": 1.6}, "structure": {"cell": {"a": 6.493, "b": 6.519, "c": 8.384, "alpha": 69.83, "beta": 86.14, "gamma": 86.1}, "sites": [["Rb", "1a", 0, 0, 0], ["Ti", "1b", 0, 0, 0.5], ["Sn", "2i", 0.48, 0.3547, 0.2689], ["Cl", "2i", 0.0814, 0.3154, 0.2322], ["Cl", "2i", 0.2009, 0.7574, 0.3927], ["Cl", "2i", 0.2996, 0.0791, 0.6275], ["Cl", "2i", 0.4645, 0.7502, 0.0057]], "relaxed_in": "r²SCAN+U+rVV10 (U = 1.4 eV on Ti)", "starting_structure": "a calculated one from the Alexandria database"}, "ground_state": {"method": "r²SCAN+U+rVV10", "program": "dft", "energy_above_hull_meV_per_atom": 29, "magnetic_order": "ferromagnetic", "kind_of_order_is_decided_in_this_method": false}, "notes_on_the_results": {"notes": ["Every transition is moved up by 0.90 eV, which makes the least direct gap 2.78 eV, as in HSE06. The band gap in HSE06 is 2.75 eV, and without phonons nothing is absorbed between the two.", "The transition across r²SCAN+U+rVV10's least direct gap, at the zone-boundary point k = (0.5, 0.5, 0), is forbidden or nearly so: its Kane energy 2|p|²/m is under 0.01 eV. The first transition at that point whose mean Kane energy is 1 eV or more lies 1.72 eV higher.", "Direct absorption that is under 1 per μm, but can still matter in a thick piece, begins at the least direct gap of 2.78 eV.", "Some polarisation reaches 1 per μm at 3.64 eV, and at 3.88 eV all of them do, a spread of 0.24 eV. The first polarisation lies at 16° from a and the last at 22° from c, 89° apart.", "Up to 10 eV, the mean ε₂, smoothed by 0.1 eV, has a peak of 7.1 at 6.7 eV.", "Sunlight (AM1.5G) offers 3.6 mA/cm² above the band gap of 2.75 eV, of which a film 500 nm thick on a mirror, with no reflection at its front, absorbs 0.7. With only the radiative loss of a perfect absorber with that gap, a film's efficiency would be 1.6%.", "The remaining notes are on the crystal's structure and ground state.", "The crystal's relaxation moved far from the starting structure.", "The magnetic order is undecided, since the lowest states are too close to rank with confidence."]}, "run_times": {"this_property": ["HSE06 single point with band energies (12 atoms, 24 k-points, bands at 4 k-points, spin-polarised): 53 s on 16 vCPUs (Intel Xeon).", "r²SCAN+U+rVV10 single point with independent-particle optics (12 atoms, 120 k-points, 60-point k-mesh for the optics, 118 bands, k·p interpolation between the k-points, spin-polarised): 82 s on 16 vCPUs (Intel Xeon).", "r²SCAN+U+rVV10 single point with independent-particle optics (12 atoms, 120 k-points, 1 k-point for the optics, 28 empty bands, spin-polarised): 55 s on 16 vCPUs (AMD EPYC).", "Together these used 51 vCPU-minutes."]}}